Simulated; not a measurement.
{"formula": "NiPtSi2", "space_group": "P2_1/m", "property": "dilute substitutional solute", "of": {"solute": "Ga"}, "method": {"name": "r²SCAN supercell, relaxed in a fixed cell and corrected for its strain", "program": "dft", "known_error": "In pure non-magnetic metals, plain r²SCAN missed 22 measured heats of solution by 0.13 eV on average and up to 0.5, 32 changes of volume by 0.6 Å³ and up to 3.8, with transition metals' the worst, and 18 bindings with a vacancy by 0.07 eV and up to 0.2, and all three heats at saturation were 0.3 to 0.7 eV too high; no compound was checked."}, "notes": ["One atom of Ga took the place of one of Si or Ni or Pt in a supercell of 64 atoms that repeats every 10.5 Å, and the atoms were relaxed in the fixed cell. Each of four unlike sites was calculated.", "No site between the atoms was calculated. Each relaxation kept its starting symmetry, so a lower form with less would have been missed. Zero-point motion and the entropy of vibrations are left out.", "An element's sites are numbered in the order in which the structure lists them.", "The values leave out spin–orbit coupling."], "values": {"replaces": "Si", "site": ["Si", "2e", 0.1608, 0.25, 0.918], "heat_of_solution_from_its_element_eV": -0.51, "chemical_potential_of_the_replaced_atom_for_that_heat_from_its_element_eV": -0.37, "heat_of_solution_at_saturation_eV": 0.13, "change_of_volume_Å3_per_solute_atom": 1.4}, "structure": {"cell": {"a": 5.298, "b": 3.489, "c": 5.858, "beta": 90.32}, "sites": [["Ni", "2e", 0.0045, 0.25, 0.3078], ["Pt", "2e", 0.5011, 0.25, 0.1994], ["Si", "2e", 0.1608, 0.25, 0.918], ["Si", "2e", 0.7023, 0.25, 0.5812]], "relaxed_in": "r²SCAN", "starting_structure": "an ordered model of a disordered alloy, made by putting other elements into a structure from the Materials Project or the Crystallography Open Database and relaxing it with the learned potential PET-OMat"}, "ground_state": {"method": "r²SCAN", "program": "dft", "energy_above_hull_meV_per_atom": 0, "magnetic_order": "none"}, "notes_on_the_results": {"notes": ["Its heat of solution on Si1 is −0.51 eV, counted from α-Ga (space group Cmce), so dissolving it gives off heat. That is for the growth of the host that favours the solute most, with a chemical potential, counted from the element at 0 K, of −0.37 eV for Si, in equilibrium with solid PtSi from the Materials Project and solid Ni₂Si from the Materials Project. It would be −0.43 eV on Si2, 1.52 eV on Ni and 1.60 eV on Pt, in the growth that favours each. So those differences aren't site preferences. In a growth in which the host is poorest in Si, the Ga prefers the site of Si1 to that of Ni by 2.33 eV. In a growth in which the host is poorest in Ni, the Ga prefers the site of Si1 to that of Ni by 1.73 eV. In a growth in which the host is poorest in Pt, the Ga prefers the site of Si1 to that of Ni by 1.73 eV. At saturation the heat on Si1 is 0.13 eV, with chemical potentials, counted from the elements at 0 K, of −0.37 eV for Ga and −0.10 eV for Si, in equilibrium with solid NiSi from the Materials Project and solid Pt₄GaSi₃ (structure by analogy). That heat depends on how stable solid Pt₄GaSi₃ really is, for which only a predicted structure was used. The higher that is, the less dissolves.", "Relaxing moves the nearest atoms: 3 Ni by 0.08 Å outwards on average; 3 Pt by 0.04 Å outwards on average; 2 Si by 0.01 Å outwards on average. By the cell's stress and the host's bulk modulus, each atom of Ga would swell the crystal by 1.4 Å³, or 10% of a mean atom's volume. No moment was put on the solute."]}, "run_times": {"this_property": ["Choice of a supercell: 3 s on 16 vCPUs (AMD EPYC).", "r²SCAN single point (8 atoms, 1,440 k-points): 24 s on 4 vCPUs (Intel Xeon 6975P-C).", "r²SCAN single point, 10 runs: from 10 s (8 atoms, 1,440 k-points) to 4.3 min (64 atoms, 180 k-points) on 16 vCPUs (AMD EPYC), summing to 22 min.", "r²SCAN relaxation in a fixed cell, 8 runs (64 atoms, 3×3×3 k-mesh): from 57 s (4 steps) to 1.8 min (5 steps) on 16 vCPUs (AMD EPYC), summing to 11 min.", "Together these used 8.9 vCPU-hours.", "Its runs, timed or not, include those on the perfect crystal, but not any shared ones behind its elements' energies and its competing phases."]}}